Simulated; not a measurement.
{"formula": "CaBi6O4(PO4)4", "space_group": "P-1", "property": "orbital make-up of the electronic states", "method": {"name": "r²SCAN, with Löwdin's projections of the states", "program": "our DFT code", "known_error": "In our tests on 61 crystals, our DFT code and VASP agreed within 0.05 eV on a centre and 1 point on a share nine times in ten, but another choice of orbitals often changes a share by 10 to 60% of itself, and typically moves a centre by 0.1 eV, or by 0.3 for an early metal's d and 0.7 for a metal's p."}, "notes": ["Our DFT code projects the states on free atoms' orbitals, made orthogonal by Löwdin's method, and our own script averages over energy, so counts and shares are approximate.", "A shell's centre is the mean energy of the middle 80% of its filled states, over all its element's atoms, and its marks are the means around their 10% and 90% points. Its count includes its share of the bonds, so a formally empty shell has one too.", "What a shell has below the lowest energy that is counted, as in the 2s bands of N, O and F, is left out, so its count can be short.", "Energies are from the valence-band top, and states are counted down to −12 eV, or −17 for Bi 6s. A shell may have gaps between its marks, so its centre is a mean and needn't be a level. Weight in a distant band can pull a mark far out, and the centre too.", "The shares of the highest filled and the lowest empty state are means over any states that are degenerate with them. Those within 0.3 eV can differ, since a flatter band nearby can outweigh that state.", "The rest of the states lies in shells that aren't named, such as most elements' outer s, or in no orbital, as between the atoms. Most metals' empty p shells aren't projected on, so their neighbours' counts and shares take in part of that weight.", "The empty d shell of Ca is projected on for the shares, and not for the counts.", "The d shell of Ca is wide enough to take in part of the neighbours' states, so its weight in the filled states can be too high.", "These states are calculated without spin–orbit coupling, which would split Bi 6p.", "The remaining notes are on the crystal's structure and ground state.", "With spin–orbit coupling a gap in r²SCAN is usually too narrow, so it needn't be nearer the real one than the gap without."], "structure": {"cell": {"a": 6.913, "b": 7.587, "c": 9.232, "alpha": 107.04, "beta": 93.77, "gamma": 112.47}, "sites": [["Ca", "1a", 0, 0, 0], ["Bi", "2i", 0.1895, 0.6973, 0.6748], ["Bi", "2i", 0.3372, 0.1327, 0.5123], ["Bi", "2i", 0.4315, 0.788, 0.0823], ["P", "2i", 0.0513, 0.2665, 0.7621], ["P", "2i", 0.3391, 0.3893, 0.2522], ["O", "2i", 0.0542, 0.7967, 0.4095], ["O", "2i", 0.1104, 0.8298, 0.146], ["O", "2i", 0.1205, 0.2432, 0.2692], ["O", "2i", 0.1491, 0.5008, 0.834], ["O", "2i", 0.225, 0.1846, 0.7603], ["O", "2i", 0.3192, 0.9079, 0.9015], ["O", "2i", 0.3446, 0.3136, 0.0794], ["O", "2i", 0.3589, 0.6086, 0.3078], ["O", "2i", 0.4472, 0.9713, 0.6349], ["O", "2i", 0.4798, 0.6212, 0.6483]], "relaxed_in": "r²SCAN", "starting_structure": "a measured one from the Crystallography Open Database"}, "values": {"filled_shells": {"Bi 6s": {"electrons_per_atom": 1.8, "centre_eV": -7.79, "lower_mark_eV": -10.0, "upper_mark_eV": -0.8}, "Bi 6p": {"electrons_per_atom": 1.3, "centre_eV": -3.64, "lower_mark_eV": -6.4, "upper_mark_eV": -1.0}, "P 3p": {"electrons_per_atom": 1.0, "centre_eV": -5.02, "lower_mark_eV": -6.1, "upper_mark_eV": -2.8}, "O 2p": {"electrons_per_atom": 5.0, "centre_eV": -2.68, "lower_mark_eV": -6.2, "upper_mark_eV": -0.6}}, "shares_within_0.3_eV_of_the_valence_band_top_percent": {"O 2p": 81, "Bi 6s": 12, "Bi 6p": 5, "the rest": 2}, "shares_within_0.3_eV_of_the_conduction_band_bottom_percent": {"Bi 6p": 66, "O 2p": 14, "Bi 6s": 3, "P 3p": 1, "Ca 3d": 1, "the rest": 15}, "shares_of_the_highest_filled_state_percent": {"O 2p": 81, "Bi 6s": 13, "Bi 6p": 4, "the rest": 2}, "shares_of_the_lowest_empty_state_percent": {"Bi 6p": 65, "O 2p": 13, "Bi 6s": 3, "Ca 3d": 2, "P 3p": 1, "the rest": 16}}, "ground_state": {"method": "r²SCAN", "program": "our DFT code", "energy_above_hull_meV_per_atom": 0, "magnetic_order": "none"}, "notes_on_the_results": {"notes": ["The remaining notes are on the crystal's structure and ground state.", "Without spin–orbit coupling, a wide gap in r²SCAN of an oxide of Bi is typically within about 10% of the measured edge of absorption."]}, "run_times": {"this_property": ["Our DFT code, r²SCAN single point with density of states, 2 runs (31 atoms, 48 k-points, 567-point k-mesh for the density of states): 96 s to 2.3 min each on 16 vCPUs (AMD EPYC).", "Of these, the runs added for the analysis of the shells (methods run: r²SCAN) used 37 vCPU-minutes.", "Of these, the runs added for the analysis of the band edges (methods run: r²SCAN) used 26 vCPU-minutes.", "A calculation may also rest on runs that weren't added for it."]}}